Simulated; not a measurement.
{"property": "capture of carriers at a defect's level", "host": "diamond", "formula": "C", "space_group": "Fd-3m", "defect": "Al on a site of C next to O on a site of C", "symbol": "Al_C–O_C", "level": "(-1/-2)", "series": ["Capture at the levels of Al_C–O_C in diamond", "Capture at the (-1/-2) level of Al_C in diamond, alone and with a neighbouring defect", "Capture at the (-1/-2) level of O_C in diamond, alone and with a neighbouring defect"], "method": "Every value is calculated by DFT, and not measured, in our plane-wave PAW DFT code. Each is under its method's name: the screened hybrid HSE06; DD-r²SCAN, which is r²SCAN with a share of 1/ε∞ = 0.173 of unscreened exact exchange; the middle-range hybrid HISS; or plain r²SCAN, whose gap is too narrow. The cell has 216 sites, on r²SCAN's lattice, with a shifted 2×2×2 k-mesh and smooth cutoffs centred on 510 eV (HSE06 and HISS) and 540 eV (DD-r²SCAN and r²SCAN). Each charge's start came from a search of many sites, shapes and spins in r²SCAN and HSE06, on an earlier build. HSE06 relaxed those starts. To find two states that a downhill path joins, one charge's structure is then given the other charge and relaxed. Each method relaxed both states at those spins, and followed each along the line through the minima, with closed shells kept unpolarised. Lower electronic states were searched for at both minima's structures, and not at the other points. The points take a looser SCF tolerance than the default, which moved a test's energy by under 0.2 meV. Where the carrier leaves its orbital on the defect, the difference of the two curves is extended as a straight line. Levels have Kumagai and Oba's correction (Phys. Rev. B 89, 195205), and count from that method's own band edges. Cross-sections follow Alkauskas, Yan and Van de Walle (Phys. Rev. B 90, 075202), on each method's anharmonic curves. All take HSE06's electron–phonon coupling with the bands within 26 meV of the edge, uncorrected for the cell's charge, and a point charge's Sommerfeld factor at HSE06's harmonic mean mass. That analysis is by our own code. There is no spin–orbit coupling, dispersion term, vibrational entropy or narrowing of the gap by vibrations.", "lab_check": {"result": "This kind missed most of the marks that were set before it was compared with measurements. Only its levels passed. The figures are HSE06's, mostly for Si, Ge and GaN, and no gate oxide or silicon nitride was checked.", "levels": "Passed in HSE06 and DD-r²SCAN, and missed in the other two. 55 of 57 were found, and missed by 0.13 eV on average (10% of the gap), and by up to 0.67. DD-r²SCAN's missed by 0.13, HISS's by 0.18 and r²SCAN's by 0.28. Differences within a host missed by 0.14 eV, which is 90% of their mean size, though those over 0.2 eV had the right sign in 93% of pairs. The only three in oxides (Ga₂O₃ and ZnO) were all about 0.4 eV too shallow (34 to 71% of their depth). HSE06's gaps of GaN and AlN are 8% too narrow, and the other hybrids' 5 to 16% too wide. Oxides' gaps may be further off.", "relaxation_energies": "Missed. 20 were too large by 0.17 eV on average (53% of the measured mean), as an offset and not a factor, and the other hybrids' were larger still. In GaN about 0.07 eV of that comes from how the measured ones are defined. Changes within a host were good to 28%, and those over 0.1 eV had the right sign in 96% of pairs. Ten phonon energies were 37% too low, largely as they leave out the ions beyond the cell.", "light": "Missed. All 16 energies were too low, by 0.45 eV on average (17%; DD-r²SCAN's missed by 12% and HISS's by 11%) and by up to 1.3 in ZnO, though changes over 0.2 eV within a host all had the right sign. Ten widths in GaN were within 11% on average, but their order was unreliable.", "cross_sections": "Missed badly. 30 of 44 got a value. The 16 that release under three times their relaxation energy were off by a median factor of 10, and by up to 10⁵. The other 14 were off by a median factor of about 6,000, and by up to 10¹⁰ or more, nearly all too low, as were all 7 at attractive centres.", "barriers": "Missed. The cross-sections' own had a value for only 11, which missed by 0.02 eV on average, or as much as their size. Of the 16 classical barriers on the curves, 8 were under 0.1 eV, and the rest were 0.12 to 2.3 eV. So a high barrier or a small cross-section here doesn't show that the real capture is slow."}, "known_error": "A random sample, of 69 levels of 25 defects, was repeated in HSE06 in a cell about twice as large, at one k-point. In gaps over 2 eV the levels moved by 0.3% of the gap on average, the relaxation energies by 1.5% of their mean and the barriers by 5% of theirs. In narrower gaps those were 1.3%, 7% and 27%, the last mostly in a few cases. Cross-sections typically moved under twofold, but at worst by over 10⁵ (in Ge). By the later, fuller set of those repeats, about one in nine distances between the minima, and one in seven Huang–Rhys factors, moved by 10% or more. Searching 26 crossings in all coordinates changed their barriers by about 20% of their mean, and lowered 5 by over 0.1 eV. In a small cell, VASP's HSE06 repeated 172 sums of the two relaxation energies to 0.3% of their mean in the wider gaps, and to 0.5% in the narrower. In one more it ended in another electronic state, and was 55% higher. A barrier that rests on an extended curve is rough. Searching 61 defects again, with three times the random moves, found a lower state at 7 of their 183 stable charges (4%).", "definitions": "Q is the mass-weighted distance along the straight line from the higher charge's minimum (x = 0) to the lower's (x = 1). A charge's relaxation energy is its energy at the other's structure above its own minimum. Its phonon energy is from the cell's curvature along Q about that minimum, and its Huang–Rhys factor counts the phonons in its relaxation. A barrier on the curves is the least classical energy at which the two states meet, with the carrier at its band's edge. Tunnelling or a crossing off the line can make a real activation energy far lower, and a repulsive centre's field adds to it. Marcus's is (released − λ)²/4λ, for the mean relaxation energy λ, where the two are within twofold. A capture is inverted if it releases more than the final charge's relaxation energy. Light's energies are vertical ones, between the level and that band's edge. They're given where they lie in the gap and both charges keep the carrier on the defect, and don't show that it glows. A width is at half height, for a Gaussian. It takes one vibration along the line for all those in the cell, and so is narrower than they would give wherever soft and stiff ones both take part. A cross-section is for direct capture by many phonons alone, into one final structure, and is the coefficient over √(3kT/m), with the density-of-states mass. It leaves out capture through excited or hydrogen-like states, other vibrations, Auger capture and light, so a real one can be far larger. The carrier is taken to be in its band, though many oxides trap holes by themselves. A host's atom between the sites, with an empty site beside it, has sometimes just swung aside by about 1 Å, with its bonds whole. A small v is a vacancy.", "notes_with_values_in_HSE06_unless_they_name_another_method": ["Some of these results are doubtful; see the notes after them."], "band_gap_eV": {"HSE06": 5.3, "DD-r²SCAN": 5.59, "HISS": 6.02, "r²SCAN": 4.36}, "level_above_valence_band_eV": {"HSE06": 4.66, "DD-r²SCAN": 4.62, "HISS": 5.1, "r²SCAN": 3.91}, "distance_between_the_minima_u½Å": {"HSE06": 1.96, "DD-r²SCAN": 1.93, "HISS": 1.92, "r²SCAN": 1.96}, "longest_move_of_an_atom_Å": {"HSE06": 0.31, "DD-r²SCAN": 0.3, "HISS": 0.3, "r²SCAN": 0.32}, "states": [{"charge": -1, "net_spin_μB": 0, "structure_in_HSE06": "One Al lies 0.34 Å from a 4-fold site of C, with 1 O at 1.68 Å and 4 C at 1.79 to 2.23 Å. One O lies 0.60 Å from a 4-fold site of C, with 2 C at 1.39 Å and 1 Al at 1.68 Å. Those two atoms are 1.68 Å apart.", "relaxation_energy_eV": {"HSE06": 1.41, "DD-r²SCAN": 1.43, "HISS": 1.76, "r²SCAN": 1.1}, "phonon_energy_meV": {"HSE06": 95, "DD-r²SCAN": 96, "HISS": 102, "r²SCAN": 91}, "Huang_Rhys_factor": {"HSE06": 15.0, "DD-r²SCAN": 15.0, "HISS": 17.0, "r²SCAN": 12.0}}, {"charge": -2, "net_spin_μB": 1, "structure_in_HSE06": "One Al lies 0.41 Å from a 4-fold site of C, with 1 O at 1.64 Å and 4 C at 1.81 to 2.20 Å. One O lies 0.64 Å from a 4-fold site of C, with 1 C at 1.29 Å and 1 Al at 1.64 Å. Those two atoms are 1.64 Å apart.", "relaxation_is_a_rough_one_from_an_extended_curve_in": "HSE06 and r²SCAN", "relaxation_energy_eV": {"HSE06": 1.69, "DD-r²SCAN": 1.59, "HISS": 1.77, "r²SCAN": 1.55}, "phonon_energy_meV": {"HSE06": 68, "DD-r²SCAN": 71, "HISS": 73, "r²SCAN": 66}, "Huang_Rhys_factor": {"HSE06": 25.0, "DD-r²SCAN": 22.0, "HISS": 24.0, "r²SCAN": 23.0}}], "electron_capture": {"reaction": "Al_C–O_C(-1) + e⁻ → Al_C–O_C(-2)", "centre": "repulsive", "energy_released_eV": {"HSE06": 0.64, "DD-r²SCAN": 0.97, "HISS": 0.92, "r²SCAN": 0.45}, "Marcus's_barrier_eV": {"HSE06": 0.13, "DD-r²SCAN": 0.05, "HISS": 0.1, "r²SCAN": 0.14}, "absorbed_light_that_frees_the_carrier_eV": {"HSE06": 2.04, "DD-r²SCAN": 2.39, "HISS": 2.68, "r²SCAN": 1.55}, "no_cross_section": "No usable electron–phonon coupling was obtained."}, "hole_capture": {"reaction": "Al_C–O_C(-2) + h⁺ → Al_C–O_C(-1)", "centre": "attractive", "energy_released_eV": {"HSE06": 4.66, "DD-r²SCAN": 4.62, "HISS": 5.1, "r²SCAN": 3.91}, "barrier_on_the_curves_eV": {"HSE06": "not found, as the level stops moving", "DD-r²SCAN": "not found, as the level stops moving", "HISS": "not found, as the level stops moving", "r²SCAN": "not found, as the level stops moving"}, "Marcus's_barrier_eV": {"HSE06": 1.56, "DD-r²SCAN": 1.61, "HISS": 1.58, "r²SCAN": 1.27}, "emitted_light_eV": {"HSE06": 3.26, "DD-r²SCAN": 3.19, "HISS": 3.34, "r²SCAN": 2.81}, "its_width_at_0_K_eV": {"HSE06": 0.27, "DD-r²SCAN": 0.29, "HISS": 0.38, "r²SCAN": 0.21}, "no_cross_section": "The curves give none."}, "agreement_between_methods": {"the_level_lies": {"in the gap's upper half": "HSE06, DD-r²SCAN, HISS and r²SCAN"}, "the_electron's_capture_is": {"not inverted": "HSE06, DD-r²SCAN, HISS and r²SCAN"}, "the_hole's_capture_is": {"inverted": "HSE06, DD-r²SCAN, HISS and r²SCAN"}, "range_of_λ_among_the_hybrids_as_percent_of_its_mean": 16}, "atoms_in_HSE06": {"orbital_that_takes_the_carrier": "By Löwdin's projections at x = 0.5 and one k-point, which can make like atoms differ, it has 46% on C1 (mostly p), 17% on O1 (mostly s) and 6% on C2 (mostly p), and 5% on the half of the atoms that is furthest from the defect.", "bonds_and_near_distances_that_change_most_Å_from_-1_to_-2": ["C1–O1 1.393 → 1.882", "C7–C1 1.602 → 1.478", "C2–O1 1.393 → 1.285", "C8–C2 1.602 → 1.536", "C4–Al1 1.791 → 1.841", "C8–C9 1.562 → 1.519"], "columns": "atom | place at x = 0, in Å from the defect's middle | move to x = 1, in Å | moments at x = 0 and 1, in μB", "nearest_atoms": ["Al1 | -0.73 0.29 -0.29 | 0.09 -0.07 0.00 | 0.00 0.02", "O1 | 0.73 -0.29 0.29 | -0.02 0.15 0.27 | 0.00 0.13", "C1 | 1.22 -1.27 -0.57 | -0.05 -0.16 -0.16 | 0.00 0.46", "C2 | 1.22 0.57 1.27 | 0.01 0.12 0.12 | 0.00 0.03", "C3 | -1.76 -0.51 -1.52 | 0.01 -0.01 0.00 | 0.00 0.00", "C4 | -1.76 1.52 0.51 | 0.04 -0.03 -0.02 | 0.00 0.00", "C5 | 0.23 1.46 -1.46 | 0.01 -0.01 0.00 | 0.00 0.00", "C6 | -0.94 -1.29 1.29 | 0.00 -0.04 -0.02 | 0.00 0.03", "C7 | 0.14 -2.12 -1.39 | -0.01 -0.06 -0.07 | 0.00 0.04", "C8 | 0.14 1.39 2.12 | 0.03 0.07 0.07 | 0.00 0.01", "C9 | 1.04 2.30 3.02 | 0.00 0.04 0.04 | 0.00 0.00"]}, "curves_in_HSE06": {"columns": "x | Q in u½Å | the cell's energy in eV above its own minimum, of Al_C–O_C(-1) | of Al_C–O_C(-2). Brackets mark a point that the curve leaves out, as one charge's electrons are changing their state there or before it, and a dash one that wasn't obtained.", "points": ["-0.61 | -1.20 | 2.649 | (4.133)", "-0.48 | -0.94 | 1.441 | (3.027)", "-0.34 | -0.66 | 0.630 | (2.263)", "-0.22 | -0.44 | 0.245 | (1.872)", "0.00 | 0.00 | 0.000 | (1.457)", "0.25 | 0.49 | 0.201 | 1.028", "0.50 | 0.98 | 0.628 | 0.508", "0.75 | 1.47 | 1.063 | 0.131", "1.00 | 1.96 | 1.406 | 0.000", "1.26 | 2.47 | 1.778 | 0.141", "1.53 | 3.01 | 2.365 | 0.605", "1.81 | 3.55 | 3.261 | 1.412", "2.09 | 4.09 | 4.540 | 2.611"]}, "host_crystal": {"primitive_cell_Å": ["0.0000 1.7799 -1.7799", "-1.7799 -1.7799 0.0000", "0.0000 1.7799 1.7799"], "supercell_matrix": [[-3, 0, 3], [-3, 0, -3], [-3, -6, -3]], "nearest_image_Å": 10.7, "means_over_directions_in_r²SCAN": {"optical_permittivity": 5.78, "static_permittivity": 5.78}, "masses_of_one_band_and_valley_in_HSE06": {"electron": {"density_of_states": 0.48, "harmonic_mean": 0.37}, "hole": {"density_of_states": 0.61, "harmonic_mean": 0.33}}}, "notes_on_the_results": {"notes_with_values_in_HSE06_unless_they_name_another_method": ["At the other charge's structure Al_C–O_C(-1) has a lower electronic state than the one whose values are given: by 0.20 eV in HSE06 (net spin 0 μB), 0.34 eV in DD-r²SCAN (net spin 0 μB), 0.38 eV in HISS (net spin 0 μB) and 0.22 eV in r²SCAN (net spin 0 μB).", "In HSE06, DD-r²SCAN, HISS and r²SCAN the level stops moving along the line before it reaches the valence band. An excited state, which an extended curve may follow, or other motions could still take it there, so this doesn't show that holes are captured slowly.", "In DD-r²SCAN and HISS the carrier changes its orbital on the defect between the minima. The curves keep to one orbital, so barriers beyond that change are less sure."]}, "run_times": ["HSE06 relaxation and search for lower electronic states in our DFT code, 3 runs (216 atoms): 31 to 40 s each on one H100.", "HSE06 in our DFT code: both charges' relaxations, the points of both curves, and the searches for lower electronic states (216 atoms): 275 s on one H100.", "HSE06 relaxation of the perfect supercell, and band edges in the primitive cell, in our DFT code (216 atoms): 13 s on one H100.", "HSE06 electron–phonon couplings with the band edges in our DFT code (216 atoms): 177 s on one H100.", "DD-r²SCAN in our DFT code: both charges' relaxations, the points of both curves, and the searches for lower electronic states (216 atoms): 340 s on one H100.", "DD-r²SCAN relaxation of the perfect supercell, and band edges in the primitive cell, in our DFT code (216 atoms): 15 s on one H100.", "HISS in our DFT code: both charges' relaxations, the points of both curves, and the searches for lower electronic states (216 atoms): 298 s on one H100.", "HISS relaxation of the perfect supercell, and band edges in the primitive cell, in our DFT code (216 atoms): 24 s on one H100.", "r²SCAN in our DFT code: both charges' relaxations, the points of both curves, and the searches for lower electronic states (216 atoms): 1,481 s on 32 vCPUs (AMD EPYC 9755).", "r²SCAN relaxation of the perfect supercell, and band edges in the primitive cell, in our DFT code (216 atoms): 38 s on 32 vCPUs (Intel Xeon)."]}